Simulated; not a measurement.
{"formula": "Sc2PdCu2", "space_group": "P4/mbm", "property": "electric field gradients and quadrupole couplings", "method": {"name": "r²SCAN", "program": "our DFT code", "known_error": "In our tests on 74 crystals, 83 quadrupole couplings of various elements lay typically 10% from the measured ones, and within 25% four times in five, though small ones can be far off."}, "notes": ["The gradients are for atoms at rest. Vzz is the tensor's principal value of largest size. A coupling is the size of eQVzz/h, for the isotope's tabulated quadrupole moment Q (Stone, IAEA, INDC(NDS)-0833, 2021).", "The gradient at Pd is what is left of large parts that cancel. In our repeats of gradients over 0.3 × 10²¹ V/m² that passed our other checks, our DFT code's and VASP's sizes differed by over a quarter at 3 of 36 sites of Pd and 12 of 55 of Pt."], "caution": "Some of these results are doubtful; see the notes after them.", "structure": {"cell": {"a": 6.899, "c": 3.473}, "sites": [["Sc", "4g", 0.1782, 0.6782, 0], ["Pd", "2b", 0, 0, 0.5], ["Cu", "4h", 0.3773, 0.8773, 0.5]], "relaxed_in": "r²SCAN", "starting_structure": "a calculated one from the Alexandria database"}, "values": {"sites": {"Sc": {"Vzz_1e21_V_per_m2": -1.41, "asymmetry": 0.94, "isotope": "45Sc", "quadrupole_coupling_size_MHz": 7.48, "highest_NQR_line_MHz": 1.45}, "Pd": {"Vzz_1e21_V_per_m2": 8.71, "asymmetry": 0.0, "isotope": "105Pd", "quadrupole_coupling_size_MHz": 139, "highest_NQR_line_MHz": 41.7}, "Cu": {"Vzz_1e21_V_per_m2": 4.84, "asymmetry": 0.46, "Vzz_axis": "along c", "isotope": "63Cu", "quadrupole_coupling_size_MHz": 25.8, "highest_NQR_line_MHz": 13.3}}}, "ground_state": {"method": "r²SCAN", "program": "our DFT code", "energy_above_hull_meV_per_atom": 97, "magnetic_order": "none"}, "notes_on_the_results": {"notes": ["By Löwdin's projections, Cu's d orbitals hold 9.68 electrons, and dxy + dx²−y² − (dxz + dyz)/2 − dz² is +0.02, with z along the axis of Vzz. These counts move charge from anions to cations, so they compare only between sites with like neighbours, and to about 0.03 electron. A positive imbalance makes Vzz more positive, but uneven p orbitals, which aren't counted, often outweigh it.", "At Sc and Pd, a coarser mesh of k-points may change the gradient by up to a quarter, or by 0.04 × 10²¹ V/m² where it is small.", "Where the asymmetry is near 1, Vzz's sign and axis say little.", "The remaining notes are on the crystal's structure and ground state.", "Another structure of this formula, one from Alexandria in space group I4/mmm, lies 86 meV per atom below the crystal."]}, "run_times": {"this_property": ["Our DFT code, r²SCAN single point with electric field gradients (10 atoms, 2,352 k-points): 10 s on 16 vCPUs (AMD EPYC).", "Our DFT code, r²SCAN single point with electric field gradients (10 atoms, 1,152 k-points): 54 s on 4 vCPUs (Intel Xeon).", "Our DFT code, r²SCAN single point (10 atoms, 500 k-points): 50 s on 4 vCPUs (Intel Xeon).", "Together these used 9.6 vCPU-minutes."]}}